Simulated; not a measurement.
{"formula": "Cs3Sb2I9", "space_group": "P-3m1", "property": "relaxed structure and ground state", "method": {"name": "B3LYP", "program": "dft", "in_general": "The crystal is relaxed with density functional theory in a plane-wave PAW code, using B3LYP, a hybrid functional that was fitted to molecules, with a fifth of exact exchange, with spin. DFT starts from a learned potential's guess (PET-MAD or PET-OMat) where that lies near the starting structure, and from the starting structure too where the guess goes far. A few collinear magnetic orders are tried wherever a moment survives, and the relaxation keeps the starting symmetry unless such an order lowers it. All this is at 0 K, for perfectly ordered crystals, without zero-point energy, spin–orbit coupling, a Hubbard U or long-range dispersion forces. Here r²SCAN relaxes each crystal first and searches its magnetic orders. B3LYP then relaxes it again on a coarser k-mesh, and its energy is corrected to the usual mesh by the change that r²SCAN shows between the two. In HSE06, where we tested it, that leaves an error of about 2 meV per atom in an insulator, and up to 20 in a metal. Where both functionals give a crystal no moments and a gap of over 0.15 eV, and r²SCAN shows that the coarser mesh displaces its structure, that is corrected in the same way.", "caveats": ["Spin–orbit coupling, which is left out, may narrow this gap. In our tests on 207 iodides, pooled over methods from PBE and r²SCAN to hybrids and G₀W₀, it took 0.2 eV off the gap in the median, and up to 0.5."]}, "values": {"volume_Å3_per_atom": 53.8, "density_g_per_cm3": 3.93, "band_gap_eV": 2.67, "least_direct_gap_eV": 2.67, "magnetic_order": "none"}, "structure": {"cell": {"a": 8.906, "c": 10.964}, "sites": [["Cs", "1a", 0, 0, 0], ["Cs", "2d", "1/3", "2/3", 0.3042], ["Sb", "2d", "1/3", "2/3", 0.8126], ["I", "3e", 0.5, 0, 0], ["I", "6i", 0.1746, 0.8254, 0.6699]], "relaxed_in": "B3LYP", "starting_structure": "a measured one from the Crystallography Open Database", "before_relaxation": {"space_group": "P-3m1", "cell": {"a": 8.435, "c": 10.39}, "sites": [["Cs", "1a", 0, 0, 0], ["Cs", "2d", "1/3", "2/3", 0.3257], ["Sb", "2d", "1/3", "2/3", 0.8096], ["I", "3e", 0.5, 0, 0], ["I", "6i", 0.1677, 0.8323, 0.6608]]}}, "measured": ["Measured at an unlisted temperature: a = 8.435 Å and c = 10.390 Å (Zhurnal Strukturnoi Khimii 40, 705, 1999; COD 1520793). The relaxed volume is 17.6% larger. In the measured cell, the relaxed fractional coordinates put every atom within 0.23 Å of its measured place."], "notes_on_the_results": {"notes": ["Relaxed Cs₃Sb₂I₉: space group P-3m1, 14 atoms in the primitive cell, 53.80 Å³ per atom, 3.93 g/cm³", "Neighbours: Cs1 has 12 I (6 at 4.45 and 6 at 4.51 Å) [CsI₁₂ cuboctahedron]. Cs2 has 12 I (3 at 4.21, 6 at 4.46 and 3 at 4.70 Å) [CsI₁₂ cuboctahedron]. Sb has 6 I (3 at 2.91 and 3 at 3.29 Å). I1 has 2 Sb at 3.29 Å (180° apart) and 4 Cs (2 at 4.21 and 2 at 4.45 Å). I2 has 1 Sb at 2.91 Å and 4 Cs (2 at 4.46, 1 at 4.51 and 1 at 4.70 Å).", "Elemental Sb couldn't be calculated in B3LYP, so there is no formation energy.", "Magnetism: no moments.", "r²SCAN had relaxed the crystal to 47.51 Å³ per atom.", "Band gap (B3LYP): 2.67 eV, direct, at Γ. Spin–orbit coupling, which is left out, may narrow this gap. In our tests on 207 iodides, pooled over methods from PBE and r²SCAN to hybrids and G₀W₀, it took 0.2 eV off the gap in the median, and up to 0.5. On this structure r²SCAN's gap is 1.93 eV, and direct."]}, "run_times": {"this_calculation": ["r²SCAN single point, 3 runs (14 atoms): from 9 s (9 k-points) to 24 s (72 k-points) on 4 vCPUs (AMD EPYC), summing to 45 s.", "r²SCAN relaxation (14 atoms, 18 k-points, 7 steps): 35 s on 4 vCPUs (Intel Xeon 6975P-C).", "r²SCAN relaxation (14 atoms, 72 k-points, 2 steps): 13 s on 16 vCPUs (Intel Xeon).", "B3LYP relaxation (14 atoms, 9 k-points, 7 steps): 79 s on 16 vCPUs (AMD EPYC).", "r²SCAN single point with band energies (14 atoms, 18 k-points, bands at 35 k-points): 9 s on 16 vCPUs (AMD EPYC).", "r²SCAN single point with band energies (14 atoms, 18 k-points, bands at 8 k-points): 82 s on 4 vCPUs (Intel Xeon).", "B3LYP single point (14 atoms, 18 k-points): 17 s on 32 vCPUs (AMD EPYC).", "Together these used 47 vCPU-minutes."]}}